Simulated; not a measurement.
{"title": "H* + H* → H₂(g), with both atoms from the first of two neighbouring top atoms that aren't dimerised (GeH–H and SnH–H) on H-covered Ge(001)-2×1", "sort": "recombinative desorption", "process": "epitaxy on Ge from the vapour, or its doping, pretreatment or contamination", "equation": "H* + H* → H₂(g)", "surface": "H-covered Ge(001)-2×1: rows of dimers, of which one in eight is opened into two units like those of the dihydride. Each dangling bond bears H. The site is two neighbouring top atoms that aren't dimerised (Ge and Sn), which each bear H. Each also has an outer H. In this step both atoms leave the first. A later move of H from the second, which would give a monohydride dimer, wasn't sought. In the equation, * marks a group on the surface.", "series": [{"series": "recombinative desorption, as the site changes (reaction: H* + H* → H₂(g); crystal: Ge; face: (001)-2×1; cover of the other sites: H; site's atoms: Ge and Sn)", "what_changes": "the site", "here": "with both atoms from the first of two neighbouring top atoms that aren't dimerised (GeH–H and SnH–H)"}, {"series": "recombinative desorption, as the site's atoms change (reaction: H* + H* → H₂(g); crystal: Ge; face: (001)-2×1; cover of the other sites: H; site: two neighbouring top atoms that aren't dimerised, of which only the first reacts)", "what_changes": "the site's atoms", "here": "with both atoms from the first of two neighbouring top atoms that aren't dimerised (GeH–H and SnH–H)"}, {"series": "recombinative desorption, as the reaction changes (crystal: Ge; face: (001)-2×1; cover of the other sites: H; site: two neighbouring top atoms that aren't dimerised, of which only the first reacts; site's atoms: Ge and Sn)", "what_changes": "the reaction", "here": "H* + H* → H₂(g), with both atoms from the first of two neighbouring top atoms that aren't dimerised (GeH–H and SnH–H)"}], "method": {"slab": "The slab has 7 atomic layers, and was built at the bulk's r²SCAN+rVV10 lattice constants. Its lowest two layers are held, as is the underside's ending of H. The top's reconstruction and cover were chosen, and weren't tested against others. For this record DFT relaxed all but the 64 held atoms of the slab's 162 (SnGe₁₁₁H₅₀), in a periodic cell of 16.00 by 16.00 Å at 90° (2.56 nm²) that is 27.5 Å high.", "dft": "Plane-wave PAW DFT in our DFT code, with a cutoff of 510 eV (around which the plane waves fade out), the single k-point (0.25, 0.25), Gaussian smearing of 0.02 eV and a dipole correction. Each gas is one molecule in a box, at the same cutoff. Structures were converged on r²SCAN+rVV10's own forces, to 0.03 eV/Å unless a doubt says otherwise, by our optimiser, in which a learned potential only chooses the next point. Each energy is then a single point with a search for lower electronic states, magnetic ones included. The values in HSE06-D3(BJ), rev-vdW-DF2, RPBE and ωB97M-V are such single points on r²SCAN+rVV10's structures, and not those methods' own minima or saddles. RPBE has no dispersion term, so can put a state that dispersion binds, as it does a large adsorbed molecule, far too high.", "search": "Paths were searched with the potential PET-MAD (PET-MAD-S 1.6, learned from r²SCAN without spin), with D3(BJ) added. From 1 choice of reacting atoms it relaxed 107 poses with the bonds half made, tried to climb from 13 of them to saddles, and drove the bonds from 10 other starts, and found 23 paths, repeats included. 3 of the lowest paths were then tried in DFT. The record gives one that runs downhill from the gas if there is one, and otherwise the lowest, preferring those without side reactions. Each saddle has a negative curvature in DFT, and was followed down on both sides. A lower path, or another reaction altogether, may exist.", "zero_point_terms": "They are harmonic, from the vibrations of 6 atoms at and around the reacting bonds, with all the others held. Each is for r²SCAN+rVV10's own states, and needn't suit a method whose value is between others.", "warnings": "The optimiser's points go through the program's interface for dynamics, which can warn of a trajectory's energy whenever the search jumps to an unrelated structure. A real change of electronic state at a given structure shows against its single point, and is then listed as a doubt."}, "known_errors": ["This sort of step missed our check against measurements. Against 6 measured barriers to the desorption of H₂ from Si, Ge and diamond, and of HCl and HBr from Ge, with zero-point terms added and the lowest of our mechanisms for each, r²SCAN+rVV10 was off by 0.33 eV on average (15% of their mean size), and too high in 4. On the same structures the error was 0.34 eV (15%) in HSE06-D3(BJ), 0.43 eV (19%) in rev-vdW-DF2, 0.49 eV (21%) in RPBE. Of 8 differences over 0.3 eV between those cases, r²SCAN+rVV10 had the right sign in 8, and was off by 0.63 eV (39%) on average. Most of the references rest on desorption peaks with an assumed prefactor, and are uncertain by about 15%. The largest misses, on diamond, are each for one mechanism. ", "In 94 random steps of this kind, a second search with two to four times the tries found a path more than 0.1 eV lower, or one with no barrier, in 6, where barriers averaged 1.0 eV. Six slower ones hadn't ended, and neither search can find a mechanism that wasn't among its routes.", "On our structures, mostly of non-metals, VASP's single points repeated 133 of r²SCAN+rVV10's barriers to 0.008 eV on average (1% of their mean size), and 159 reaction energies to 0.012 eV (1%). A finer k-mesh moved such values by under 0.01 eV on average (under 1%), and by 0.17 eV at most.", "Energies are electronic ones, extrapolated to no smearing, with no zero-point, thermal or entropy terms and no spin–orbit coupling. They hold for this slab and coverage, and the slab's size wasn't varied for this case."], "doubts": ["Some of these results are doubtful; see the notes after them."], "reacting_bonds": {"site_and_mechanism": "both atoms leave one Ge atom", "bonds_to_form": ["H145–H161"], "bonds_to_break": ["Ge11–H145", "Ge11–H161"]}, "outcome": "One saddle was found on the path.", "values": [{"quantity": "barrier", "definition": "The energy of the saddle less that of the surface before the step.", "eV": {"r²SCAN+rVV10": 1.66, "HSE06-D3(BJ)": 1.73, "rev-vdW-DF2": 1.49, "RPBE": 1.55, "ωB97M-V": 1.82}, "agreement": "The slab's 4 methods with dispersion span 0.33 eV, or 20% of r²SCAN+rVV10's value.", "zero_point_term_to_add_eV": {"r²SCAN+rVV10": -0.11}}, {"quantity": "reverse barrier", "definition": "The energy of the saddle less that of the path's end.", "eV": {"r²SCAN+rVV10": 0.76, "HSE06-D3(BJ)": 0.85, "rev-vdW-DF2": 0.87, "RPBE": 0.86, "ωB97M-V": 0.74}, "agreement": "The slab's 4 methods with dispersion span 0.13 eV, or 17% of r²SCAN+rVV10's value.", "zero_point_term_to_add_eV": {"r²SCAN+rVV10": -0.05}}, {"quantity": "reaction energy", "definition": "The energy of the products apart less that of the surface before the step. It's negative where the step releases energy. The surface after was relaxed from this path's end, and may not be in its lowest form.", "eV": {"r²SCAN+rVV10": 0.68, "HSE06-D3(BJ)": 0.72, "rev-vdW-DF2": 0.37, "RPBE": 0.21, "ωB97M-V": 0.91}, "agreement": "The slab's 4 methods with dispersion agree on the sign, and span 0.54 eV, or 79% of r²SCAN+rVV10's value. RPBE, without dispersion, has the same sign as r²SCAN+rVV10.", "zero_point_term_to_add_eV": {"r²SCAN+rVV10": -0.15}}, {"quantity": "reaction energy before anything leaves", "definition": "The energy of the path's end less that of the surface before the step.", "eV": {"r²SCAN+rVV10": 0.9, "HSE06-D3(BJ)": 0.88, "rev-vdW-DF2": 0.62, "RPBE": 0.69, "ωB97M-V": 1.08}, "agreement": "The slab's 4 methods with dispersion agree on the sign, and span 0.46 eV, or 51% of r²SCAN+rVV10's value. RPBE, without dispersion, has the same sign as r²SCAN+rVV10.", "zero_point_term_to_add_eV": {"r²SCAN+rVV10": -0.06}}, {"quantity": "desorption energy of what leaves", "definition": "The energy of the products apart less that of the path's end. It includes the surface's relaxation afterwards, and no barrier to it was searched for.", "eV": {"r²SCAN+rVV10": -0.22, "HSE06-D3(BJ)": -0.15, "rev-vdW-DF2": -0.25, "RPBE": -0.48, "ωB97M-V": -0.17}, "agreement": "The slab's 4 methods with dispersion agree on the sign, and span 0.10 eV, or 45% of r²SCAN+rVV10's value. RPBE, without dispersion, has the same sign as r²SCAN+rVV10.", "zero_point_term_to_add_eV": {"r²SCAN+rVV10": -0.09}}], "rate_constants": {"about": "log₁₀ of rates in s⁻¹ over one saddle at one site, by harmonic transition-state theory. Each takes its method's energies, and r²SCAN+rVV10's quantum vibrations of the atoms that the zero-point terms cover, with those under 50 cm⁻¹ raised to that. The spread is that of the methods with dispersion. It isn't the whole error, since tunnelling, other paths, anharmonic motion and the other atoms' entropy are left out. None is given where a barrier is too low for the theory, or from a molecule that the method binds by under 3kT. They haven't been checked against measurements, and aren't rates of growth or etching.", "tables": [{"of": "From the surface before the step over the saddle.", "rates": [{"celsius": 300, "log10_per_second": {"r²SCAN+rVV10": -0.3, "HSE06-D3(BJ)": -0.9, "rev-vdW-DF2": 1.2, "RPBE": 0.7, "ωB97M-V": -1.7}, "spread_in_decades": 2.9}, {"celsius": 400, "log10_per_second": {"r²SCAN+rVV10": 1.8, "HSE06-D3(BJ)": 1.3, "rev-vdW-DF2": 3.1, "RPBE": 2.7, "ωB97M-V": 0.6}, "spread_in_decades": 2.5}, {"celsius": 500, "log10_per_second": {"r²SCAN+rVV10": 3.4, "HSE06-D3(BJ)": 2.9, "rev-vdW-DF2": 4.5, "RPBE": 4.1, "ωB97M-V": 2.3}, "spread_in_decades": 2.2}]}]}, "states": {"about": "All of these are r²SCAN+rVV10's, unless a key names another method. An atom's number is its place in the cell, and a bonded neighbour is any atom within about 1.3 times the sum of the covalent radii, which at a saddle can be a mere contact. Energies count from the surface before the step, with any arriving gas far away. An imaginary wavenumber is from DFT's curvature along a direction that the optimiser's model gave, so its size is a lower limit. Stiff vibrations are the harmonic ones above 1300 cm⁻¹, of the atoms around the reacting bonds alone. Bader's charges are left out where their basins were doubtful, and on a slab with covalent bonds between like atoms, where their signs can mislead. Löwdin's are on another scale, and are too positive by the electrons that their orbitals miss, as their mean shows. A slab's gap and edges are those of the whole thin slab at its k-points, surface states and underside included, so they aren't the material's own. Those points omit Γ, so they can overstate even the slab's gap, and serve only to compare states. Where a molecule has no bound empty level, its LUMO is a state of its box. The dipole is the whole cell's, and is positive where its positive end is on top.", "in_order": [{"state": "the surface before the step", "is": "a minimum", "energy_eV": 0.0, "lengths_Å": {"H145–H161": 2.47, "Ge11–H145": 1.54, "Ge11–H161": 1.53}, "stiff_vibrations_per_cm": [1876, 2062, 2102], "bonded_neighbours_Å": {"Ge11": "H161 1.53, H145 1.54, Ge23 2.44, Ge27 2.44", "H145": "Ge11 1.54", "H161": "Ge11 1.53"}, "loewdin_charges_e": {"Ge11": 0.17, "H145": -0.04, "H161": -0.03, "mean of all atoms": 0.03}, "gap_eV": {"r²SCAN+rVV10": 1.82, "HSE06-D3(BJ)": 2.21}, "band_edges_from_the_vacuum_eV": {"r²SCAN+rVV10": {"highest_filled": -5.13, "lowest_empty": -3.31}, "HSE06-D3(BJ)": {"highest_filled": -5.3, "lowest_empty": -3.09}}, "dipole_e_Å": 0.19}, {"state": "the path's start", "is": "a minimum", "energy_eV": 0.0, "lengths_Å": {"H145–H161": 2.47, "Ge11–H145": 1.54, "Ge11–H161": 1.53}}, {"state": "the saddle", "is": "a saddle", "energy_eV": 1.66, "lengths_Å": {"H145–H161": 1.23, "Ge11–H145": 1.71, "Ge11–H161": 1.6}, "angles_deg": {"Ge11–H145–H161": 64, "Ge11–H161–H145": 73}, "imaginary_wavenumber_per_cm": 1142, "stiff_vibrations_per_cm": [1530, 1848, 1873], "bonded_neighbours_Å": {"Ge11": "H161 1.60, H145 1.71, Ge23 2.48, Ge27 2.48", "H145": "Ge11 1.71", "H161": "Ge11 1.60"}, "loewdin_charges_e": {"Ge11": -0.06, "H145": 0.07, "H161": 0.07, "mean of all atoms": 0.03}, "gap_eV": {"r²SCAN+rVV10": 1.81, "HSE06-D3(BJ)": 2.2}, "dipole_e_Å": 0.18}, {"state": "the path's end", "is": "a minimum", "energy_eV": 0.9, "lengths_Å": {"H145–H161": 0.75, "Ge11–H145": 2.57, "Ge11–H161": 2.3}, "stiff_vibrations_per_cm": [1568, 4160], "bonded_neighbours_Å": {"Ge11": "H162 1.78, Ge23 2.53, Ge27 2.53", "H145": "H161 0.75", "H161": "H145 0.75"}, "loewdin_charges_e": {"Ge11": 0.03, "H145": 0.03, "H161": 0.06, "mean of all atoms": 0.03}, "gap_eV": {"r²SCAN+rVV10": 1.77, "HSE06-D3(BJ)": 2.16}, "dipole_e_Å": 0.2, "other_bonds_since_the_reactants": "Ge11–H162 formed"}, {"state": "the surface after the step", "is": "a minimum", "stiff_vibrations_per_cm": [1486], "bonded_neighbours_Å": {"Ge11": "H162 1.75, Ge27 2.51, Ge23 2.51"}, "loewdin_charges_e": {"Ge11": 0.02, "mean of all atoms": 0.03}, "gap_eV": {"r²SCAN+rVV10": 1.59, "HSE06-D3(BJ)": 2.01}, "band_edges_from_the_vacuum_eV": {"r²SCAN+rVV10": {"highest_filled": -5.08, "lowest_empty": -3.49}, "HSE06-D3(BJ)": {"highest_filled": -5.25, "lowest_empty": -3.24}}, "dipole_e_Å": 0.17, "other_bonds_since_the_reactants": "Ge11–H162 formed"}, {"state": "the leaving gas", "is": "a molecule of H₂", "lengths_Å": {"H145–H161": 0.74}, "stiff_vibrations_per_cm": [4431], "bonded_neighbours_Å": {"H145": "H161 0.74", "H161": "H145 0.74"}, "loewdin_charges_e": {"H145": 0.04, "H161": 0.04, "mean of all atoms": 0.04}, "homo_lumo_gap_eV": {"r²SCAN+rVV10": 10.91, "HSE06-D3(BJ)": 11.48}}]}, "structures": {"about": "Positions in Å of the reacting groups and the atoms that hold them, with the vacuum along +z. The slab is periodic in its plane, so two bonded atoms may be printed a cell apart. The minima and saddles are r²SCAN+rVV10's.", "the path's start": "Ge11 7.87 8.00 15.44; Ge23 8.07 5.99 14.08; Ge27 8.06 10.01 14.08; H145 6.45 8.00 16.04; H161 8.85 8.00 16.62; H162 11.13 8.00 17.01", "the saddle": "Ge11 8.21 8.00 15.53; Ge23 8.06 5.99 14.09; Ge27 8.06 10.01 14.09; H145 6.53 8.00 15.24; H161 6.88 8.00 16.42; H162 11.08 8.00 16.99", "the path's end": "Ge11 8.28 8.00 15.84; Ge23 8.12 6.11 14.17; Ge27 8.12 9.89 14.17; H145 5.75 8.01 15.43; H161 6.00 8.00 16.14; H162 10.05 8.00 16.01"}, "notes_on_the_results": {"doubts": ["The products apart lie below the path's end, so the surface or the molecule has rearranged, and the desorption energy is no plain binding energy."]}, "run_times": ["relaxations with the learned potential PET-MAD and D3(BJ) (162 atoms): 26 s on 8 vCPUs (Intel Xeon).", "search for the step's paths with the learned potential PET-MAD and D3(BJ) (162 atoms): 2,089 s on 16 vCPUs (AMD EPYC).", "r²SCAN+rVV10 relaxation in our DFT code, with the learned potential PET-MAD choosing the steps, 2 runs (160 to 162 atoms): 210 to 254 s each on 16 vCPUs (AMD EPYC, Intel Xeon).", "r²SCAN+rVV10 single point in our DFT code, with a search for lower electronic states, 6 runs (160 to 162 atoms): 252 to 1,917 s each on 16 vCPUs (AMD EPYC, Intel Xeon).", "r²SCAN+rVV10 search for saddles and their ends in our DFT code, with the learned potential PET-MAD choosing the steps (162 atoms): 2,359 s on 16 vCPUs (AMD EPYC).", "r²SCAN+rVV10 relaxation of a molecule in our DFT code, with the learned potential PET-MAD choosing the steps (2 atoms): 22 s on 8 vCPUs (AMD EPYC).", "r²SCAN+rVV10 single point of a molecule in our DFT code, with a search for lower electronic states (2 atoms): 27 s on 8 vCPUs (AMD EPYC).", "rev-vdW-DF2 single point of a molecule in our DFT code, with a search for lower electronic states (2 atoms): 13 s on 8 vCPUs (AMD EPYC).", "RPBE single point of a molecule in our DFT code, with a search for lower electronic states (2 atoms): 8 s on 8 vCPUs (AMD EPYC).", "HSE06-D3(BJ) single point of a molecule in our DFT code, with a search for lower electronic states (2 atoms): 12 s on 8 vCPUs (AMD EPYC).", "ωB97M-V single point of a molecule in our DFT code, with a search for lower electronic states (2 atoms): 39 s on 8 vCPUs (AMD EPYC).", "rev-vdW-DF2 single point in our DFT code, with a search for lower electronic states (162 atoms): 235 s on 16 vCPUs (AMD EPYC).", "RPBE single point in our DFT code, with a search for lower electronic states (162 atoms): 157 s on 16 vCPUs (AMD EPYC).", "HSE06-D3(BJ) single point in our DFT code, with a search for lower electronic states (162 atoms): 36 s on one H200.", "ωB97M-V single point in our DFT code, with a search for lower electronic states (162 atoms): 117 s on one H200.", "rev-vdW-DF2 single points on 3 structures in our DFT code, with a search for lower electronic states (162 atoms): 545 s on 16 vCPUs (AMD EPYC).", "RPBE single points on 3 structures in our DFT code, with a search for lower electronic states (162 atoms): 471 s on 16 vCPUs (AMD EPYC).", "HSE06-D3(BJ) single points on 3 structures in our DFT code, with a search for lower electronic states (162 atoms): 105 s on one H200.", "ωB97M-V single points on 3 structures in our DFT code, with a search for lower electronic states (162 atoms): 356 s on one H200.", "r²SCAN+rVV10 force constants by finite differences in our DFT code, 4 runs (160 to 162 atoms): 631 to 1,794 s each on 16 vCPUs (AMD EPYC, Intel Xeon).", "r²SCAN+rVV10 force constants by finite differences in our DFT code (2 atoms): 28 s on 8 vCPUs (AMD EPYC)."]}